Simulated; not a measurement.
{"formula": "Fe3O4", "space_group": "Fd-3m", "property": "relaxed structure and ground state", "method": {"name": "PBE0", "program": "dft", "in_general": "The crystal is relaxed with density functional theory in a plane-wave PAW code, using PBE0, a hybrid functional with a quarter of exact exchange, with spin. DFT starts from a learned potential's guess (PET-MAD or PET-OMat) where that lies near the starting structure, and from the starting structure too where the guess goes far. A few collinear magnetic orders are tried wherever a moment survives, and the relaxation keeps the starting symmetry unless such an order lowers it. All this is at 0 K, for perfectly ordered crystals, without zero-point energy, spin–orbit coupling, a Hubbard U or long-range dispersion forces. Here r²SCAN relaxes each crystal first and searches its magnetic orders. PBE0 then relaxes it again on a coarser k-mesh, and its energy is corrected to the usual mesh by the change that r²SCAN shows between the two. In HSE06, where we tested it, that leaves an error of about 2 meV per atom in an insulator, and up to 20 in a metal. Where both functionals give a crystal no moments and a gap of over 0.15 eV, and r²SCAN shows that the coarser mesh displaces its structure, that is corrected in the same way."}, "caution": "Some of these results are doubtful; see the notes after them.", "values": {"volume_Å3_per_atom": 10.63, "density_g_per_cm3": 5.16, "formation_energy_eV_per_atom": -1.737, "band_gap_eV": 1.6, "least_direct_gap_eV": 1.76, "magnetic_order": "ferrimagnetic", "net_spin_moment_μB_per_formula_unit": 4.0, "largest_atomic_spin_moment_μB": 4.0}, "structure": {"origin_choice": 2, "cell": {"a": 8.413}, "sites": [["Fe", "8a", 0.125, 0.125, 0.125], ["Fe", "16d", 0.5, 0.5, 0.5], ["O", "32e", 0.2545, 0.2545, 0.2545]], "relaxed_in": "PBE0", "starting_structure": "a measured one from the Crystallography Open Database", "before_relaxation": {"space_group": "Fd-3m", "origin_choice": 2, "cell": {"a": 8.395}, "sites": [["Fe", "8a", 0.125, 0.125, 0.125], ["Fe", "16d", 0.5, 0.5, 0.5], ["O", "32e", 0.2546, 0.2546, 0.2546]]}}, "measured": ["Measured at 293 K: a = 8.395 Å (Gatta et al., Physics and Chemistry of Minerals, 2007; COD 9010939). The relaxed volume is 0.6% larger. In the measured cell, the relaxed fractional coordinates put every atom within 0.01 Å of its measured place."], "notes_on_the_results": {"notes": ["Relaxed Fe₃O₄: space group Fd-3m, 14 atoms in the primitive cell, 10.63 Å³ per atom, 5.16 g/cm³", "Neighbours: Fe1 has 4 O at 1.89 Å [FeO₄ tetrahedron]. Fe2 has 6 O at 2.07 Å [FeO₆ octahedron]. O has 4 Fe (1 at 1.89 and 3 at 2.07 Å). The shortest Fe–Fe distance is 2.97 Å.", "Formation energy: −1.737 eV per atom, from ferromagnetic bcc Fe (space group Im-3m) and O₂ molecules.", "Magnetism: ferrimagnetic, with a net moment of 4.00 μB per formula unit (μ₀M = 0.626 T). Spins are parallel out to 2.97 Å, and opposed in all of the Fe1–Fe2 pairs at 3.49 Å and in none of the Fe1–Fe1 pairs at 3.64 Å. The moments within atomic spheres, whose radii are about 0.4 of each atom's shortest bond and so grow with it, are Fe1 −3.76; Fe2 4.00 and 3.45; O 0.09 and 0.02 μB. r²SCAN searched the magnetic orders from 11 collinear starts. PBE0 ran two states with opposed spins, and at least the lowest was then relaxed in it, as were parallel spins. In PBE0 it lies 189 meV per Fe below them. In r²SCAN itself, the best order with opposed spins lies 241 meV per Fe below parallel spins.", "The d or f electrons can settle in several states. Started from orbitals that a U had ordered, they end 44 meV per atom lower than from the usual start, before PBE0 moves any atom, and that state is given. The U itself isn't in the result.", "This state strains the crystal by up to 0.9% and shifts atoms by up to 0.07 Å, which is averaged out in the structure above. Before that averaging, half of Fe2 has 6 O (2 at 2.02 and 4 at 2.04 Å) and half has 6 O (4 at 2.08 and 2 at 2.14 Å).", "PBE0 began from r²SCAN's result, and ran on a coarser k-mesh. r²SCAN makes this crystal a metal, unlike PBE0, so it can't correct the energy for that mesh, which may leave it off by a few meV per atom.", "r²SCAN had relaxed the crystal to 10.41 Å³ per atom.", "Band gap (PBE0): 1.60 eV, indirect, from a point near k = (1, 0.17, 0.16) to Γ. Both edges belong to the minority spin. The least direct gap within one spin is 1.76 eV, at a point near k = (0.8, 0, 0). Here k is in the reciprocal axes of the conventional cell. On this structure r²SCAN has no gap."]}, "run_times": {"this_calculation": ["r²SCAN single point, 17 runs: from 4 s (14 atoms, 5×5×5 k-mesh, light settings) to 75 s (14 atoms, 5×5×5 k-mesh, spin-polarised) on 4 vCPUs, summing to 10 min.", "r²SCAN single point, 4 runs (spin-polarised): from 24 s (14 atoms, 576 k-points) to 53 s (28 atoms, 64 k-points, light settings) on 16 vCPUs (AMD EPYC), summing to 2.3 min.", "r²SCAN relaxation, 2 runs (14 atoms, 7×7×7 k-mesh, spin-polarised, 5 steps): 21 to 41 s each on 16 vCPUs.", "r²SCAN+U single point, 16 runs (14 atoms): from 15 s (4×4×4 k-mesh, spin-polarised) to 4.3 min (5×5×5 k-mesh, spin-polarised, light settings) on 4 vCPUs, summing to 15 min.", "r²SCAN+U single point, 4 runs (spin-polarised): from 17 s (14 atoms, 7×7×7 k-mesh) to 53 s (28 atoms, 64 k-points, light settings) on 16 vCPUs, summing to 1.9 min.", "r²SCAN+U search for the lowest filling of the orbitals, 2 runs (14 atoms, 16 k-points, spin-polarised, light settings): 25 s to 3.9 min each on 4 vCPUs.", "PBE0 single point, 7 runs (14 atoms, 5×5×5 k-mesh, spin-polarised): 3.0 to 22 min each on 16 vCPUs, summing to 62 min.", "PBEsol+U single point, 6 runs (14 atoms, 16 k-points, spin-polarised): 2 to 68 s each on 4 vCPUs, summing to 2.0 min.", "PBEsol+U search for the lowest filling of the orbitals, 3 runs (14 atoms, 16 k-points, spin-polarised, light settings): 64 s to 3.0 min each on 4 vCPUs (AMD EPYC), summing to 6.5 min.", "PBEsol+U single point, with its SCF unconverged (14 atoms, 16 k-points, spin-polarised): 14 s on 4 vCPUs (AMD EPYC).", "PBE0 relaxation, 3 runs (14 atoms, 5×5×5 k-mesh, spin-polarised, 6 steps): 20 to 26 min each on 16 vCPUs (Intel Xeon), summing to 68 min.", "r²SCAN single point with band energies, 2 runs (14 atoms, 576 k-points, spin-polarised): 33 s (bands at 25 k-points) and 44 s (bands at 244 k-points) on 16 vCPUs (AMD EPYC).", "PBE0 single point with band energies (14 atoms, 5×5×5 k-mesh, bands at 9 k-points, spin-polarised): 23 min on 16 vCPUs (AMD EPYC).", "Together these used 45 vCPU-hours."]}}